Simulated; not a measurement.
{"formula": "BaBiO3", "space_group": "P2_1/c", "property": "dielectric response", "method": {"name": "r²SCAN perturbation theory, at 0 K", "program": "dft", "known_error": "In our tests of r²SCAN on salts of Pb or Bi, without spin–orbit coupling, the static permittivity was typically 17% from the measured one and up to 68% (12 crystals), and no electronic permittivity under 10 was compared with a measurement."}, "notes": ["The indices and the reflectance, at normal incidence, hold well below the gap and above the vibrations, and the polarisability is by Clausius and Mossotti's relation. A single permittivity is a mean over directions, and the single index and the reflectance follow from the mean electronic permittivity. The principal indices are listed lowest first, and the birefringence is their spread.", "Tensors have x along a and y in the plane of a and b, and a Born tensor is that of the atom at its site's listed position, with a row for each direction of the field. An element's sites are numbered in the structure's order.", "The listed frequencies are harmonic, at Γ and transverse, with each degenerate set given once. Stability away from Γ wasn't calculated."], "caution": "Some of these results are doubtful; see the notes after them.", "structure": {"cell": {"a": 6.2, "b": 6.154, "c": 10.645, "beta": 125.31}, "sites": [["Ba", "4e", 0.243, 0.0103, 0.7491], ["Bi", "2a", 0, 0, 0], ["Bi", "2d", 0.5, 0, 0.5], ["O", "4e", 0.1871, 0.2455, 0.461], ["O", "4e", 0.2127, 0.7295, 0.4616], ["O", "4e", 0.3103, 0.0071, 0.2395]], "relaxed_in": "r²SCAN", "starting_structure": "a measured one from the Crystallography Open Database"}, "values": {"static_permittivity": 34.4, "electronic_permittivity": 8.38, "ionic_permittivity": 26.0, "refractive_index": 2.89, "principal_refractive_indices": [2.848, 2.881, 2.953], "birefringence": 0.105, "reflectance_below_the_gap": 0.237, "electronic_polarisability_Å3_per_formula_unit": 14.1, "static_permittivity_tensor": [[30.9, 0, 0.4], [0, 38.7, 0], [0.4, 0, 33.7]], "electronic_permittivity_tensor": [[8.66, 0, 0.18], [0, 8.3, 0], [0.18, 0, 8.17]], "born_charges_e": [{"site": "Ba", "mean": 2.72, "tensor": [[2.86, 0.07, -0.04], [0.08, 2.68, 0.03], [0.08, 0.01, 2.62]]}, {"site": "Bi1", "mean": 6.09, "tensor": [[6.04, 0.21, -0.98], [-0.22, 6.17, 0.04], [0.83, 0.13, 6.07]]}, {"site": "Bi2", "mean": 4.97, "tensor": [[5.09, 0.07, 0.44], [-0.03, 4.83, -0.07], [-0.24, -0.04, 4.99]]}, {"site": "O1", "mean": -2.74, "tensor": [[-3.07, 1.27, 0.38], [1.26, -3.29, -0.18], [0.07, -0.28, -1.85]]}, {"site": "O2", "mean": -2.74, "tensor": [[-3.3, -1.27, 0.38], [-1.3, -3.09, 0.14], [0.04, 0.22, -1.84]]}, {"site": "O3", "mean": -2.77, "tensor": [[-2.06, 0.01, -0.45], [0.06, -1.8, 0], [-0.48, -0.05, -4.45]]}], "infrared_active_frequencies_cm-1": [60, 64, 70, 81, 87, 92, 92, 100, 111, 112, 118, 138, 140, 145, 155, 176, 189, 199, 215, 220, 226, 231, 240, 249, 256, 274, 336, 413, 415, 418, 420, 433, 435], "permittivity_that_each_adds": [0.04, 0.03, 0.15, 0.09, 0.23, 3.33, 0.31, 1.46, 0.39, 0.01, 0.07, 3.87, 2.95, 3.76, 0.02, 0.04, 0.16, 0.08, 0.48, 0.84, 0.99, 1.55, 0.86, 0.7, 0.65, 0.0, 0.0, 0.05, 0.46, 0.6, 0.99, 0.0, 0.87], "other_optical_frequencies_cm-1": [26, 62, 67, 85, 97, 98, 101, 107, 120, 150, 185, 210, 250, 281, 293, 302, 319, 356, 480, 485, 488, 516, 536, 568], "highest_polar_longitudinal_frequency_cm-1": 526}, "measured": ["Measured on BaBiO3 (C2/m): electronic permittivity 5.7.", "Measured on BaBiO3 (monoclinic distorted perovskite, C2/m): highest zone-centre phonon 570 cm⁻¹ (Raman scattering).", "Measured on BaBiO3 (breathing-distorted perovskite, C2/m): highest zone-centre phonon 565 cm⁻¹ (Raman scattering).", "Measured on BaBiO3 (C2/m): static permittivity 30.4."], "ground_state": {"method": "r²SCAN", "program": "dft", "energy_above_hull_meV_per_atom": 0, "magnetic_order": "none"}, "notes_on_the_results": {"notes": ["The k-mesh may be coarse for the vibrations. It wasn't refined further, since a small error in their forces would change the static permittivity by under 4%.", "The least direct gap is only 1.29 eV in r²SCAN, whose gaps are usually too narrow, and spin–orbit coupling is left out, so the electronic permittivity and the figures that follow from it may be far off.", "Of the 26.0 that the ions add to the mean permittivity, 3.87 comes from the vibration at 138 cm⁻¹ (kinetic energy 71% Bi and 28% O), 3.76 from that at 145 cm⁻¹ (71% Bi and 27% O) and 3.33 from that at 92 cm⁻¹ (51% Ba, 32% Bi and 16% O). The lowest vibration that adds 0.1 or more is at 70 cm⁻¹ (53% Ba and 43% Bi), and adds 0.15. The polar vibrations' mean frequency, weighted by what each adds and taken over inverse squares, is 138 cm⁻¹.", "The lowest optical vibration's kinetic energy is 58% Ba and 42% O, and the highest one's 100% O.", "The structure's symmetry forbids piezoelectricity.", "The remaining notes are on the crystal's structure and ground state.", "In r²SCAN, a gap as narrow as this crystal's is often half the real one, or less."]}, "run_times": {"this_property": ["r²SCAN DFPT Γ-point phonons, permittivity and Born charges with their ground state (20 atoms, 72 k-points, 384-point k-mesh for the density and further k-points of its own for the field's response): 4.7 min on 16 vCPUs (AMD EPYC)."]}}